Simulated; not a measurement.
{"formula": "BaPtSn2Ge", "space_group": "I4mm", "property": "optical response and colour of a metal", "method": {"name": "r²SCAN", "program": "dft", "known_error": "In our tests on 21 metals, its reflectance near 633 nm missed the measured one by 4 percentage points in the median, but by 19 to 28 in copper, TiN and AuAl₂, and in an earlier test by 38 in VN."}, "notes": ["The spectrum is that of independent particles, without local fields or spin–orbit coupling. The free electrons' damping isn't calculated, but taken as 0.1 eV. The transitions between bands are smeared by 0.1 eV, and their lifetimes, which would smooth peaks and dips, are left out.", "A reflectance is a flat surface's at normal incidence, and the colour is that of its mirror reflection in daylight. They and ε are means over polarisations. The film is free-standing and has that mean ε, and the sunlight is AM1.5G. The sphere is far smaller than the wavelength, and a value for a range is a mean over photon energy. The dip is the lowest clear local minimum from 390 to 750 nm, and its place is only rough.", "The lowest plasmon is taken as the first energy at which ε₁ rises through zero with an ε₂ under 2, or under 5 if that zero is sharp. The strongest peak of energy loss can lie far higher. Over 8 eV ε₁ often grazes zero, so the plasmon can be many eV wide, and another zero could have counted. Its energy hasn't been tested against measurement."], "structure": {"cell": {"a": 4.81, "c": 10.888}, "sites": [["Ba", "2a", 0, 0, 0], ["Pt", "2a", 0, 0, 0.3568], ["Sn", "4b", 0, 0.5, 0.2434], ["Ge", "2a", 0, 0, 0.5838]], "relaxed_in": "r²SCAN", "starting_structure": "a calculated one from the Open Quantum Materials Database"}, "values": {"unscreened_plasma_energy_of_free_electrons_eV": 3.89, "least_unscreened_plasma_energy_over_polarisations_eV": 3.56, "polarisation_of_plasmon_and_onset": "across c", "lowest_plasmon_eV": 12.28, "interband_onset_eV": null, "reflectance_percent": {"450 nm": 55, "550 nm": 55, "633 nm": 53, "650 nm": 53}, "permittivity_at_633_nm": {"ε1": 3.5, "ε2": 22}, "dip_in_reflectance": {"wavelength_nm": 750, "reflectance_percent": 51}, "interband_ε2": {"0.5 eV": 50, "0.75 eV": 46, "1 eV": 33, "1.25 eV": 21, "1.5 eV": 17, "2 eV": 22, "3 eV": 15, "5 eV": 6.5}, "colour_CIELAB": {"L*": 79, "a*": -2, "b*": -1, "C*": 2}, "sunlight_absorbed_by_an_opaque_piece_percent": 43, "daylight_through_a_10_nm_film_percent": 20, "width_of_hyperbolic_range_eV": 0.0, "absorption_of_a_small_sphere_in_water_um2_per_um3": {"400 to 700 nm": 14, "700 to 1350 nm": 5.6}, "mean_interband_ε2_from_800_to_2500_nm": 33}, "ground_state": {"method": "r²SCAN", "program": "dft", "energy_above_hull_meV_per_atom": 1, "magnetic_order": "none"}, "notes_on_the_results": {"notes": ["The free electrons' plasma energy is 3.89 eV (4.0 across c and 3.6 along c). The plasmon is given for light polarised across c, where the crystal conducts best. That polarisation's ε₁ first rises through zero at 1.63 eV, but with an ε₂ of 16 that is too damped to count as a plasmon. The lowest zero that is sharp, or has little loss, is the plasmon at 12.28 eV.", "Up to 8 eV, the mean ε₂ of the transitions between bands has a local peak of 22 at 2.2 eV. For light polarised across c, the ε₂ of the transitions between bands is already over 1 at 0.3 eV, the lowest energy that is looked at, so no onset is given. A clear window, in which it stays under 1 just above the plasmon, is looked for only where the plasmon lies under 5 eV.", "At 633 nm, depending on the polarisation, it reflects 51% across c and 56% along c, a contrast of 6 points by the unrounded values.", "The absorption of a small sphere of it in water has no strong, clear peak between 0.5 and 5 eV, but rises to 82 μm² per μm³ by 5 eV. The sphere's plasmon needs ε₁ near −3.5 and a small ε₂.", "From 0.70 eV to 1.62 eV, ε₁ is negative for one polarisation and positive for another, and that is the widest of several such stretches. But to count as hyperbolic it has to be larger in size than ε₂ in both, and no such range is 0.05 eV wide. Within that stretch it comes nearest at 1.24 eV, where ε is −17 + 24i across c and 14 + 18i along c."]}, "run_times": {"this_property": ["r²SCAN single point with independent-particle optics (5 atoms, 512 k-points, 82 bands, k·p interpolation between the k-points): 55 s on 4 vCPUs (AMD EPYC)."]}}